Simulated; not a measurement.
{"formula": "Hf3Zr2Mn", "space_group": "Cmmm", "property": "electric field gradients and quadrupole couplings", "method": {"name": "r²SCAN", "program": "dft", "known_error": "In our tests on 74 crystals, 83 quadrupole couplings of various elements lay typically 10% from the measured ones, and within 25% four times in five, though small ones can be far off."}, "notes": ["The gradients are for atoms at rest. Vzz is the tensor's principal value of largest size. A coupling is the size of eQVzz/h, for the isotope's tabulated quadrupole moment Q (Stone, IAEA, INDC(NDS)-0833, 2021). A site's number counts its element's sites in the structure's order.", "Spin–orbit coupling is left out, which can move the gradients at and beside Hf. In our tests it moved some heavy elements' by next to nothing, and Bi's in Bi₂Se₃ by over half."], "caution": "Some of these results are doubtful; see the notes after them.", "values": {"sites": {"Hf1": {"Vzz_1e21_V_per_m2": -11.9, "asymmetry": 0.65, "isotope": "177Hf", "quadrupole_coupling_size_MHz": 969, "highest_NQR_line_MHz": 198}, "Hf2": {"Vzz_1e21_V_per_m2": 18.9, "asymmetry": 0.12, "isotope": "177Hf", "quadrupole_coupling_size_MHz": 1540, "highest_NQR_line_MHz": 330}, "Zr": {"Vzz_1e21_V_per_m2": 7.38, "asymmetry": 0.56, "isotope": "91Zr", "quadrupole_coupling_size_MHz": 31.4, "highest_NQR_line_MHz": 8.94}, "Mn": {"Vzz_1e21_V_per_m2": 2.82, "asymmetry": 0.14, "Vzz_axis": "along b", "isotope": "55Mn", "quadrupole_coupling_size_MHz": 22.5, "highest_NQR_line_MHz": 6.73}}}, "structure": {"cell": {"a": 4.885, "b": 15.39, "c": 3.273}, "sites": [["Hf", "2a", 0, 0, 0], ["Hf", "4i", 0, 0.3705, 0], ["Zr", "4j", 0, 0.1835, 0.5], ["Mn", "2c", 0.5, 0, 0.5]], "relaxed_in": "r²SCAN", "starting_structure": "a calculated one from the Alexandria database"}, "ground_state": {"method": "r²SCAN", "program": "dft", "energy_above_hull_meV_per_atom": 90, "magnetic_order": "none"}, "notes_on_the_results": {"notes": ["By Löwdin's projections, Mn's d orbitals hold 6.04 electrons, and dxy + dx²−y² − (dxz + dyz)/2 − dz² is −0.09, with z along the axis of Vzz. These counts move charge from anions to cations, so they compare only between sites with like neighbours, and to about 0.03 electron. A positive imbalance makes Vzz more positive, but uneven p orbitals, which aren't counted, often outweigh it.", "At Hf1, Hf2 and Zr, a coarser mesh of k-points may change the gradient by up to a quarter, or by 0.04 × 10²¹ V/m² where it is small."]}, "run_times": {"this_property": ["r²SCAN single point with electric field gradients (6 atoms, 3,264 k-points): 26 s on 16 vCPUs (AMD EPYC).", "r²SCAN single point with electric field gradients (6 atoms, 1,512 k-points): 58 s on 4 vCPUs (AMD EPYC).", "r²SCAN single point (6 atoms, 720 k-points): 33 s on 4 vCPUs (AMD EPYC).", "Together these used 13 vCPU-minutes."]}}